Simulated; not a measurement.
{"formula": "MgInUCl6", "space_group": "P-31c", "property": "magnetic ground state among collinear orders", "method": {"name": "r²SCAN+U (U = 1 eV on uranium)", "program": "dft", "known_error": "On oxides and halides of Ce and uranium we have tested it on only two measured magnets, which are too few to give its error."}, "notes": ["The moments are spins alone, and a site's is that within a sphere whose radius is about 0.4 of its atom's shortest bond.", "The values with spin–orbit coupling rest on a further run, with no atom moved and the spins started along c. All the others leave it out. A small change in an actinide's spin doesn't show that the coupling matters little.", "The moments on uranium are the spins alone, without the orbital moment, which opposes the spin and is usually as large or larger. The real moments on uranium, and their order, may be quite different, or they may vanish.", "In our tests on UO₂, CeO₂ and CeF₃, the gap in r²SCAN+U was about 1 to 3 eV too narrow (against the measured gaps in Chen and Kaltsoyannis, J. Phys. Chem. C 126, 11426, 2022; Lukens et al., Chemical Science, 2023; and Itoh et al., Journal of Luminescence, 2009).", "With spin–orbit coupling a gap in r²SCAN+U is usually too narrow, so it needn't be nearer the real one than the gap without."], "caution": "Some of these results are doubtful; see the notes after them.", "values": {"magnetic_order": "ferromagnetic", "kind_of_order_is_decided_in_this_method": false, "net_moment_μB_per_formula_unit": 3.0, "magnetisation_T": 0.12, "site_moments_μB": {"U": 2.72}, "with_spin_orbit": {"sizes_of_spin_moments_μB": {"U": 2.61}, "net_spin_moment_μB_per_formula_unit": 2.9}, "without_it_on_the_same_k_points": {"sizes_of_spin_moments_μB": {"U": 2.72}, "net_spin_moment_μB_per_formula_unit": 3.0}, "list_of_orders": [{"order": "parallel spins", "energy_meV_per_magnetic_atom": 0}, {"order": "spins opposed in none of the U–U pairs at 6.94 Å and all at 7.86 Å", "energy_meV_per_magnetic_atom": 0.0}, {"order": "spins opposed in none of the U–U pairs at 6.94 Å and half at 7.86 Å", "energy_meV_per_magnetic_atom": 0.0}, {"order": "spins opposed in 2/3 of the U–U pairs at 6.94 Å and 2/3 at 7.86 Å", "energy_meV_per_magnetic_atom": 0.2}]}, "structure": {"cell": {"a": 6.941, "c": 13.519}, "sites": [["Mg", "2c", "1/3", "2/3", 0.25], ["In", "2b", 0, 0, 0], ["U", "2d", "2/3", "1/3", 0.25], ["Cl", "12i", 0.0276, 0.3836, 0.1407]], "relaxed_in": "r²SCAN+U (U = 1 eV on uranium)", "starting_structure": "a calculated one from the Alexandria database"}, "ground_state": {"method": "r²SCAN+U", "program": "dft", "energy_above_hull_meV_per_atom": 54}, "notes_on_the_results": {"notes": ["By their coarse meshes of k-points, the list's energies can be several meV off.", "The lowest orders that were compared lie within 1 meV per magnetic atom of each other, so in this method the crystal would order only below about 10 K, if at all, unless other pairs of spins couple more strongly.", "The magnetic order is undecided, since the lowest states are too close to rank with confidence. One of them has opposed spins and no net moment, and the values are for another.", "This is the lowest state found from seven collinear starts. The list's distances and energies, per U, are from rougher runs with fewer k-points, on the structure relaxed from parallel spins. With the full k-points, and relaxed only where that promised a gain, the best other state lies within 0.1 meV per U of it. The gap depends on the order: in r²SCAN+U and on the same k-points, another state, with opposed spins and no net moment, has a gap that is 0.06 eV wider. The list leaves out further states, from +0.2 up.", "The electrons with a U may settle in several states, and this is the lowest that a search found in this cell."]}}